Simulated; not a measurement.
{"formula": "TiAg", "space_group": "P4/nmm", "property": "relaxed structure and formation energy", "method": {"name": "r²SCAN", "program": "dft", "known_error": "On alloys and other crystals with few anions or none in our tests, it missed measured formation enthalpies by 0.05 eV per atom and volumes by 1.5% on average. Its competing phases and elements may have used any of our builds. Put on one zero, their energies agreed within 0.13 meV per atom in nine of ten, but about one magnetic run in fifty ended in another state."}, "notes": ["A learned potential took the relaxation's first steps, and DFT finished it. No distortion of lower symmetry was looked for, except any that an order of spins or orbitals brings, so the crystal may be unstable against one.", "The hull is built from a list of measured and predicted phases of these elements, in the same method. Most of those were relaxed by a learned potential and then loosely by DFT, which in a few left the potential's cell as it was.", "In our tests the cohesive energies of 22 transition metals missed by 0.4 eV per atom on average, and a compound carries its elements' errors in proportion.", "The states at the Fermi level are averaged over about 0.1 eV.", "A crystal with this formula and space group has been made, but this one began from another, predicted structure, and needn't have the same arrangement of atoms.", "The formation energy is relative to ω-Ti (lower in r²SCAN than its usual form) and fcc Ag."], "caution": "Some of these results are doubtful; see the notes after them.", "structure": {"origin_choice": 2, "cell": {"a": 3.251, "c": 6.387}, "sites": [["Ti", "2c", 0.25, 0.25, 0.1271], ["Ag", "2c", 0.25, 0.25, 0.6283]], "relaxed_in": "r²SCAN", "before_relaxation": {"source": "a calculated one from the Alexandria database", "space_group": "P4/nmm", "origin_choice": 2, "cell": {"a": 3.242, "c": 6.561}, "sites": [["Ti", "2c", 0.25, 0.25, 0.1232], ["Ag", "2c", 0.25, 0.25, 0.6309]]}}, "values": {"formation_energy_eV_per_atom": -0.031, "energy_above_hull_meV_per_atom": 24, "cohesive_energy_eV_per_atom": 3.81, "band_gap_eV": 0.0, "states_at_fermi_level_per_eV_per_atom": 0.56, "unenhanced_sommerfeld_coefficient_mJ_per_K2_per_mol_of_atoms": 1.32, "density_g_per_cm3": 7.66, "volume_Å3_per_atom": 16.88, "magnetic_order": "antiferromagnetic", "kind_of_order_is_decided_in_this_method": false, "net_moment_μB_per_formula_unit": 0.0, "dimensions_of_bonding": 3, "is_polar": false, "nearest_neighbours_Å": {"Ti–Ag": 2.78}, "neighbours": {"Ti": "6 Ag (4 at 2.78, 1 at 3.19 and 1 at 3.20 Å) and 8 Ti (4 at 2.81 and 4 at 3.25 Å)", "Ag": "6 Ti (4 at 2.78, 1 at 3.19 and 1 at 3.20 Å) and 8 Ag (4 at 2.82 and 4 at 3.25 Å)"}, "lowest_mixture_of_other_formulas": [{"formula": "Ti4Ag3", "space_group": "I4/mmm", "share_of_atoms": 0.778, "formation_energy_eV_per_atom": -0.049, "structure_is_by_analogy": true}, {"formula": "TiAg3", "space_group": "P4/nmm", "share_of_atoms": 0.222, "formation_energy_eV_per_atom": -0.025, "structure_is_from": "Alexandria"}], "energy_above_that_mixture_meV_per_atom": 12}, "measured": ["Measured: formation enthalpy -3.199 kJ/mol (powder, direct synthesis calorimetry).", "Measured on TiAg (P4/mmm): volume 17.17 Å³/atom (diffraction)."], "notes_on_the_results": {"notes": ["The crystal lies 24 meV per atom above another structure of this formula, one from the Materials Project in space group P4/nmm too, with much the same sites. That structure has a formation energy of −0.054 eV per atom and 17.1 Å³ per atom, and is listed with 4 atoms in its primitive cell. On its own mesh of k-points, that structure's gap is zero in r²SCAN.", "The magnetic order is undecided, since the lowest states are too close to rank with confidence. Only some starts reach its moments, and DFT often gives such a metal moments that the real one lacks, so this one's may not be real."]}, "run_times": {"relaxation_and_ground_state": ["The learned potential PET-MAD, first guess at the structure, which DFT may not use (4 atoms): 9 s on 4 vCPUs (Intel Xeon).", "r²SCAN single point, 13 runs: from 5 s (4 atoms, 486 k-points, light settings) to 27 s (8 atoms, 256 k-points, spin-polarised, light settings) on 4 vCPUs (AMD EPYC), summing to 2.5 min.", "r²SCAN single point (8 atoms, 1,600 k-points, spin-polarised): 22 s on 16 vCPUs (AMD EPYC).", "r²SCAN relaxation (4 atoms, 512 k-points, 5 steps): 11 s on 4 vCPUs (AMD EPYC).", "r²SCAN relaxation, 3 runs: from 15 s (4 atoms, 3,200 k-points, 5 steps) to 34 s (8 atoms, 1,600 k-points, spin-polarised, 5 steps) on 16 vCPUs, summing to 66 s.", "r²SCAN single point with band energies (8 atoms, 1,600 k-points, bands at 258 k-points, spin-polarised): 29 s on 16 vCPUs (AMD EPYC).", "Together these used 43 vCPU-minutes."]}}